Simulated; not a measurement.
{"formula": "ErCu(TeO3)2Cl", "space_group": "P2_1/c", "property": "effective masses", "method": {"name": "r²SCAN without spin–orbit coupling or phonons, as the bare bands' conductivity masses, averaged over each edge's carriers at 300 K", "program": "Our DFT code and BoltzTraP2 26.3.1"}, "notes": ["A carrier's mass is the harmonic mean over directions.", "The distance to the next band is the least at one k-point, among the states within 0.1 eV of the edge.", "Spin–orbit coupling on its heavy atoms can change the masses markedly.", "Real 4f levels, which are left out, can lie within the gap, and then take the place of a band edge.", "The moments are held in their order, which a real crystal may have lost at 300 K. Another order, even of nearly the same energy, can halve or double a heavy mass.", "Values are capped at 50 mₑ. A heavier mass is only rough, and the interpolation's noise can make it far too light.", "The remaining notes are on the crystal's structure and ground state.", "Er is calculated as trivalent, with its 4f electrons held in the core, so their moment and levels are left out. Its PAW file is pslibrary's, regenerated with an added f projector that was set by agreement with VASP.", "The ground state leaves out spin–orbit coupling, which may narrow its gap.", "r²SCAN can choose the wrong magnetic order, or give one to a crystal that really has none."], "caution": "Some of these results are doubtful; see the notes after them.", "values": {"electron_mass_mₑ": "over 50", "electron_masses_by_direction_mₑ": {"at 3° from a": 36, "along b": "over 50", "at 3° from the normal to the ab plane": "over 50"}, "electron_density_of_states_mass_mₑ": 18, "effective_density_of_conduction_states_at_300_K_per_cm3": 1.9e+21, "distance_to_the_next_conduction_band_of_its_spin_eV": 0.0, "hole_mass_mₑ": 29, "hole_masses_by_direction_mₑ": {"at 25° from a": 22, "at 2° from [101]": 34, "along b": 35}, "hole_density_of_states_mass_mₑ": 15, "effective_density_of_valence_states_at_300_K_per_cm3": 1.5e+21, "distance_to_the_next_valence_band_of_its_spin_eV": 0.0}, "structure": {"cell": {"a": 5.365, "b": 14.855, "c": 9.09, "beta": 98.82}, "sites": [["Er", "4e", 0.2457, 0.0868, 0.4756], ["Cu", "4e", 0.2318, 0.226, 0.1798], ["Te", "4e", 0.2494, 0.6498, 0.7772], ["Te", "4e", 0.2713, 0.5904, 0.2932], ["Cl", "4e", 0.2266, 0.1038, 0.952], ["O", "4e", 0.0037, 0.1737, 0.6051], ["O", "4e", 0.0246, 0.6786, 0.2185], ["O", "4e", 0.1256, 0.5177, 0.1352], ["O", "4e", 0.3787, 0.5432, 0.8729], ["O", "4e", 0.4683, 0.1406, 0.2984], ["O", "4e", 0.4881, 0.2117, 0.5978]], "relaxed_in": "r²SCAN", "starting_structure": "a measured one from the Crystallography Open Database"}, "ground_state": {"method": "r²SCAN", "program": "our DFT code", "energy_above_hull_meV_per_atom": 0, "magnetic_order_without_4f_moments": "antiferromagnetic"}, "notes_on_the_results": {"notes": ["Electrons: 36.0 mₑ at 3° from a, 66 along b and 230 at 3° from the normal to the ab plane, with a harmonic mean of 64. Their density-of-states mass, with all bands and valleys, is 17.6 mₑ. At the edge's own wavevector, the next band of its spin lies 0.01 eV higher. Among the states within 0.1 eV of the edge, that vertical distance falls to zero.", "The gap of these bands, 1.92 eV, is well under HSE06's, 3.86, but HSE06 can overstate the gaps of such compounds, so either may be the nearer.", "The magnetic cell is twice as large as the crystal's primitive cell. That folds the bands, so the next band can be the same one, brought from another wavevector.", "The interpolation failed our checks on a uniform k-mesh of 40 points, so these masses are from one of 120, with any finer points near the band edges.", "The remaining notes are on the crystal's structure and ground state.", "Without a U, the gap in r²SCAN of a compound with moments on an open d shell can be several times too narrow."], "on_the_method": {"known_error": "We have no test on magnets or on bands as narrow as its electrons' and holes', whose masses depend strongly on the functional, and whose real carriers often hop as small polarons."}}, "run_times": {"this_property": ["Our DFT code, r²SCAN single point with band energies, 20 runs (88 atoms, 32 k-points, spin-polarised): from 1.7 min (bands at 1 k-point) to 10 min (bands at 108 k-points) on 16 vCPUs (AMD EPYC), summing to 2.2 h.", "BoltzTraP2, band interpolation and Boltzmann transport, 2 runs (88 atoms, 42 bands): 4 s (59 irreducible k-points) and 9 s (290 irreducible k-points) on 4 vCPUs (AMD EPYC).", "Together these used 35 vCPU-hours."]}}